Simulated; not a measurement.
{"formula": "FeCoPd3", "space_group": "P2_1/m", "property": "relaxed structure and formation energy", "method": {"name": "r²SCAN", "program": "dft", "known_error": "On magnetic metals in our tests, it missed measured formation enthalpies by 0.08 eV per atom and volumes by 2% on average. Its competing phases and elements may have used any of our builds. Put on one zero, their energies agreed within 0.13 meV per atom in nine of ten, but about one magnetic run in fifty ended in another state."}, "notes": ["A learned potential took the relaxation's first steps, and DFT finished it. No distortion of lower symmetry was looked for, except any that an order of spins or orbitals brings, so the crystal may be unstable against one.", "The hull is built from a list of measured and predicted phases of these elements, in the same method. Most of those were relaxed by a learned potential and then loosely by DFT, which in a few left the potential's cell as it was.", "In our tests the cohesive energies of 22 transition metals missed by 0.4 eV per atom on average, and a compound carries its elements' errors in proportion.", "The states at the Fermi level are averaged over about 0.1 eV.", "A label such as Pd1 counts that element's sites, in the structure's order.", "Our list of phases has no other structure of this formula, so none was compared.", "r²SCAN puts the magnetic metals Cr, Fe and Co too low in energy beside many of their compounds, so one that has been made can seem unstable, most of all where that element is among its competing phases. In our tests, the formation energies of CoSb, Co₂P, Zr₂Co, HfCo₂, FeGe, FeSi and Cr₃Si lay about 0.1 to 0.2 eV per atom above measured ones, but those of Pt's alloys with Cr or Fe (CrPt₃, FePt, FePt₃ and Fe₃Pt) lay about as far below.", "r²SCAN can give a metal moments that are too large, or that the real one lacks, and can choose the wrong order."], "values": {"formation_energy_eV_per_atom": -0.072, "energy_above_hull_meV_per_atom": 62, "cohesive_energy_eV_per_atom": 4.41, "band_gap_eV": 0.0, "states_at_fermi_level_per_eV_per_atom": 0.6, "unenhanced_sommerfeld_coefficient_mJ_per_K2_per_mol_of_atoms": 1.42, "density_g_per_cm3": 10.48, "volume_Å3_per_atom": 13.75, "magnetic_order": "ferromagnetic", "kind_of_order_is_decided_in_this_method": true, "net_moment_μB_per_formula_unit": 6.2, "dimensions_of_bonding": 3, "is_polar": false, "nearest_neighbours_Å": {"Co–Pd": 2.56, "Fe–Co": 2.64, "Fe–Pd": 2.65}, "neighbours": {"Fe": "2 Co at 2.64 and 2.75 Å and 10 Pd at 2.65 to 2.79 Å [anticuboctahedron]", "Co": "8 Pd at 2.56 to 2.76 Å, 2 Co at 2.61 Å and 2 Fe at 2.64 and 2.75 Å [anticuboctahedron]", "Pd1": "4 Co (1 at 2.56, 2 at 2.71 and 1 at 2.76 Å), 3 Fe (1 at 2.65 and 2 at 2.69 Å) and 5 Pd (3 at 2.67, 1 at 2.69 and 1 at 2.81 Å) [anticuboctahedron]", "Pd2": "3 Co (1 at 2.62 and 2 at 2.65 Å), 6 Pd at 2.67 to 2.81 Å and 3 Fe (2 at 2.68 and 1 at 2.79 Å) [anticuboctahedron]", "Pd3": "4 Fe (1 at 2.66, 1 at 2.68 and 2 at 2.72 Å), 1 Co at 2.66 Å and 7 Pd at 2.68 to 2.81 Å [anticuboctahedron]"}, "shortest_distances_of_other_pairs_Å": {"Fe–Fe": 3.87}, "lowest_mixture_of_other_formulas": [{"formula": "Fe2Pd7", "space_group": "Fmmm", "share_of_atoms": 0.771, "formation_energy_eV_per_atom": -0.157, "structure_is_by_analogy": true}, {"formula": "Co", "share_of_atoms": 0.162}, {"formula": "Fe3Co4", "space_group": "I4/mmm", "share_of_atoms": 0.067, "formation_energy_eV_per_atom": -0.189, "structure_is_from": "Alexandria"}], "energy_above_that_mixture_meV_per_atom": 62}, "structure": {"cell": {"a": 4.657, "b": 4.366, "c": 7.144, "beta": 108.83}, "sites": [["Fe", "2e", 0.2254, 0.25, 0.2962], ["Co", "2e", 0.613, 0.25, 0.0956], ["Pd", "2e", 0.0435, 0.25, 0.9049], ["Pd", "2e", 0.445, 0.25, 0.709], ["Pd", "2e", 0.8242, 0.25, 0.4894]], "relaxed_in": "r²SCAN", "before_relaxation": {"source": "a calculated one from the Alexandria database", "space_group": "P2_1/m", "cell": {"a": 4.729, "b": 4.381, "c": 7.149, "beta": 108.89}, "sites": [["Fe", "2e", 0.229, 0.25, 0.2969], ["Co", "2e", 0.6175, 0.25, 0.0956], ["Pd", "2e", 0.0488, 0.25, 0.9052], ["Pd", "2e", 0.4482, 0.25, 0.709], ["Pd", "2e", 0.8253, 0.25, 0.4884]]}}, "notes_on_the_results": {"notes": ["The formation energy is relative to ferromagnetic bcc Fe, ferromagnetic fcc Co (lower in r²SCAN than its usual form) and fcc Pd (ferromagnetic in r²SCAN, unlike the real metal; the moments lower that metal by about 10 meV per Pd atom)."]}, "run_times": {"relaxation_and_ground_state": ["The learned potential PET-OMat, first guess at the structure, which DFT may not use (10 atoms): 7 s on 4 vCPUs (AMD EPYC).", "r²SCAN single point, 2 runs (10 atoms): 18 s (240 k-points, light settings) and 49 s (72 k-points, spin-polarised) on 4 vCPUs.", "r²SCAN single point, 30 runs (spin-polarised): from 10 s (10 atoms, 240 k-points, light settings) to 54 s (20 atoms, 324 k-points) on 16 vCPUs, summing to 12 min.", "r²SCAN relaxation, 4 runs (spin-polarised): from 25 s (10 atoms, 270 k-points, 5 steps) to 43 s (20 atoms, 144 k-points, 5 steps) on 16 vCPUs (AMD EPYC), summing to 2.2 min.", "r²SCAN single point with band energies, 2 runs (10 atoms, 640 k-points, bands at 227 k-points, spin-polarised): 29 to 38 s each on 16 vCPUs (AMD EPYC).", "Together these used 4.1 vCPU-hours."]}}